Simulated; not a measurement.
{"formula": "Sc6SiTe5", "space_group": "C2/m", "property": "surface energy and work function", "of": {"face": "(1 0 -1)", "termination": "Sc, with Sc4SiTe5 at 0.29 Å beneath it as cut"}, "method": {"name": "r²SCAN on a slab", "program": "dft", "known_error": "In our r²SCAN tests on four faces of Fe and Ni, work functions were 0.25 to 1.0 eV too low, and Fe's mean surface energy matched measurement; other magnets' are untested."}, "notes": ["The slab was started in the crystal's magnetic order, and no other was tried at the face.", "The surface stress is rough: in our test on one face of a metal, it went from 0.8 to 1.9 N/m with the mesh and the thickness.", "The cut breaks 9.8 Sc–Te (2.92 to 3.20 Å), 3.9 Sc–Sc (3.68 Å) and 2.0 Sc–Si (2.63 Å) bonds per nm², for the two new faces together.", "The slab is bare and stoichiometric. A learned potential (PET-OMat) chose its cut and starting positions, from which r²SCAN relaxed it. A reconstruction may have been missed, and no other thickness was tried.", "The values leave out spin–orbit coupling."], "caution": "The crystal's structure or ground state is in some doubt; see the notes after the results.", "values": {"surface_energy_J_per_m2": 0.5, "work_function_eV": 3.45, "tensile_surface_stress_averaged_over_directions_N_per_m": 1.6, "outer_atoms_move_out_from_slab_middle_A": {"Sc": -0.56}}, "structure": {"cell": {"a": 7.157, "b": 12.389, "c": 7.135, "beta": 109.5}, "sites": [["Sc", "4i", 0.2188, 0, 0.7675], ["Sc", "8j", 0.2237, 0.1489, 0.2268], ["Si", "2a", 0, 0, 0], ["Te", "2d", 0, 0.5, 0.5], ["Te", "4g", 0, 0.3349, 0], ["Te", "4h", 0, 0.1751, 0.5]], "relaxed_in": "r²SCAN", "starting_structure": "a guess, made by putting other elements into another crystal's structure, and relaxing or resizing it with learned potentials", "slab": {"atoms": 48, "thickness_A": 11.7, "surface_cell": {"a": 8.25, "b": 12.39, "gamma": 90.0}}}, "ground_state": {"method": "r²SCAN", "program": "dft", "energy_above_hull_meV_per_atom": 4, "magnetic_order": "ferromagnetic", "kind_of_order_is_decided_in_this_method": false}, "notes_on_the_results": {"notes": ["The remaining notes are on the crystal's structure and ground state.", "The magnetic order is undecided, since the lowest states are too close to rank with confidence. DFT often gives a metal weak moments that the real one lacks, so this one's may not be real."]}, "run_times": {"this_property": ["The learned potential PET-OMat, first guess at the structure, which DFT may not use (12 atoms): 7 s on 4 vCPUs (AMD EPYC).", "The learned potential PET-OMat, screening and relaxations of candidate slabs, 3 runs (at most 96 atoms): from 34 s (1 face) to 4.8 min (17 faces) on 16 vCPUs (AMD EPYC), summing to 6.1 min.", "r²SCAN relaxation in a fixed cell, 4 runs (spin-polarised, cell with vacuum): from 92 s (24 atoms, 36 k-points, 4 steps) to 6.3 min (48 atoms, 16 k-points, 5 steps) on 16 vCPUs (AMD EPYC), summing to 14 min.", "r²SCAN single point, 10 runs: from 40 s (12 atoms, 690 k-points) to 5.1 min (48 atoms, 35 k-points, spin-polarised, cell with vacuum) on 16 vCPUs (AMD EPYC), summing to 27 min.", "Together these used 13 vCPU-hours.", "These runs were for 3 cuts of its faces together."]}}